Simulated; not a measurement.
{"formula": "TbHg", "space_group": "Pm-3m", "property": "relaxed structure and formation energy", "method": {"name": "r²SCAN", "program": "our DFT code", "known_error": "On compounds of trivalent lanthanides with 4f in the core in our tests, it missed measured volumes by 1.5% and five formation enthalpies by 0.1 eV per atom on average. Its competing phases and elements may have used one too. Put on one zero, their energies agreed within 0.13 meV per atom in nine of ten, but about one magnetic run in fifty ended in another state."}, "notes": ["A learned potential took the relaxation's first steps, and DFT finished it. No distortion of lower symmetry was looked for, except any that an order of spins or orbitals brings, so the crystal may be unstable against one.", "The values with spin–orbit coupling rest on a further run, with no atom moved. All the others leave it out. In our tests on six compounds, our DFT code and VASP differed by 0.01 eV per atom on average in the coupling's effect on the formation energy. The coupling's change in the states at the Fermi level is from a coarse mesh of k-points, which in our tests left it up to 0.06 per eV per atom off.", "The hull is built from a list of measured and predicted phases of these elements, in the same method. Most of those were relaxed by a learned potential and then loosely by DFT, which in a few left the potential's cell as it was.", "The states at the Fermi level are averaged over about 0.1 eV.", "Our list of phases has no other structure of this formula, so none was compared.", "Tb is calculated as trivalent, with its 4f electrons held in the core, so their moment and levels are left out. Its PAW file is pslibrary's, regenerated with an added f projector that was set by agreement with VASP.", "Its values with spin–orbit coupling are our DFT code's without it, plus the changes that VASP finds in r²SCAN, since our DFT code can't add it with our PAW files that hold 4f electrons in the core."], "structure": {"cell": {"a": 3.707}, "sites": [["Tb", "1a", 0, 0, 0], ["Hg", "1b", 0.5, 0.5, 0.5]], "relaxed_in": "r²SCAN", "before_relaxation": {"source": "a measured one from the Crystallography Open Database", "space_group": "Pm-3m", "cell": {"a": 3.69}, "sites": [["Tb", "1a", 0, 0, 0], ["Hg", "1b", 0.5, 0.5, 0.5]]}}, "values": {"formation_energy_eV_per_atom": -0.581, "energy_above_hull_meV_per_atom": 0, "band_gap_eV": 0.0, "states_at_fermi_level_per_eV_per_atom": 0.81, "unenhanced_sommerfeld_coefficient_mJ_per_K2_per_mol_of_atoms": 1.91, "density_g_per_cm3": 11.72, "volume_Å3_per_atom": 25.48, "magnetic_order_without_4f_moments": "none", "formation_energy_with_spin_orbit_eV_per_atom": -0.608, "band_gap_with_spin_orbit_eV": 0.0, "states_at_fermi_level_with_spin_orbit_per_eV_per_atom": 0.81, "dimensions_of_bonding": 3, "is_polar": false, "nearest_neighbours_Å": {"Tb–Hg": 3.21}, "neighbours": {"Tb": "8 Hg at 3.21 Å and 6 Tb at 3.71 Å", "Hg": "8 Tb at 3.21 Å [cube]"}, "shortest_distances_of_other_pairs_Å": {"Hg–Hg": 3.71}, "lowest_mixture_of_other_formulas": [{"formula": "Tb3Hg4", "space_group": "R-3", "share_of_atoms": 0.7, "formation_energy_eV_per_atom": -0.571, "structure_is_by_analogy": true}, {"formula": "Tb2Hg", "space_group": "Pnma", "share_of_atoms": 0.3, "formation_energy_eV_per_atom": -0.464, "structure_is_by_analogy": true}], "energy_above_that_mixture_meV_per_atom": -42}, "measured": ["Measured at an unlisted temperature: a = 3.690 Å (Iandelli and Palenzona, Journal of the Less-Common Metals 9, 1, 1965; COD 1523866). The relaxed volume is 1.4% larger.", "The measured magnetic order is ferromagnetic, by neutron diffraction (Cable et al., Physical Review, 1964). The calculation holds the 4f electrons of Tb in the core, and so leaves out their moments.", "A real order can be non-collinear, or repeat over a longer distance than any of the few arrangements that are calculated.", "Measured: volume 24.88 Å³/atom (diffraction)."], "notes_on_the_results": {"notes": ["The formation energy is relative to hcp Tb (with weak ferromagnetic 5d moments in r²SCAN; another order or stacking of that metal may lie slightly lower) and solid Hg.", "The relaxed crystal is itself among the listed phases, one from the Materials Project, and the Materials Project or the COD lists a sample in its space group.", "Formation energies here have false steps from one lanthanide to the next. The energy above the hull mostly cancels these steps. These calculations overstate the lanthanides' contraction. In our r²SCAN tests against measured cells, insulators' volumes were typically 2% too large with Pr or Nd and 1 to 2% too small with Dy to Tm, against 0.5% too large with Y, La or Lu.", "No lower state came from starting with parallel or opposed spins.", "In r²SCAN the crystal came out without moments, but a metal with much Tb can have a lower state with weak 5d moments, as the element has. Its formation energy, and any height above the hull, would then be slightly too high."]}, "run_times": {"relaxation_and_ground_state": ["Our DFT code, r²SCAN single point, 8 runs: from 4 s (2 atoms, 1,024 k-points, light settings) to 10 s (4 atoms, 512 k-points, spin-polarised, light settings) on 4 vCPUs, summing to 55 s.", "Our DFT code, r²SCAN relaxation, 2 runs (2 atoms): 8 s (2,048 k-points, 4 steps) and 10 s (4,394 k-points, 5 steps) on 4 vCPUs (AMD EPYC).", "Our DFT code, r²SCAN single point with band energies (2 atoms, 864 k-points, bands at 146 k-points): 4 s on 4 vCPUs (AMD EPYC)."]}}